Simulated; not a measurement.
{"formula": "C21H24O8S2", "space_group": "P1", "property": "band gap", "method": {"name": "HSE06, without phonons or spin–orbit coupling, but for the values that name the coupling", "program": "dft", "known_error": "In our tests on crystals of molecules or rare-gas atoms, HSE06's gap was 2 to 4.6 eV narrower than our G₀W₀'s and 3.8 narrower than one measured band gap, though 0.3 above one edge of absorption."}, "notes": ["Coordinates of k are in the reciprocal axes of the conventional cell."], "values": {"band_gap_eV": 4.78, "gap_type": "indirect, but nearly direct", "valence_top_at": "zone-boundary point k = (0.5, 0, 0)", "conduction_bottom_at": "zone-boundary point k = (0.5, −0.5, 0)", "least_direct_gap_eV": 4.81, "least_direct_gap_at": "zone-boundary point k = (0.5, −0.5, 0)", "band_gap_with_spin_orbit_eV": 4.78}, "structure": {"cell": {"a": 5.251, "b": 8.024, "c": 13.266, "alpha": 94.18, "beta": 98.13, "gamma": 107.5}, "sites": [["C", "1a", 0, 0, 0], ["C", "1a", -0.0202, 0.1678, 0.3019], ["C", "1a", 0.0129, 0.0446, 0.2221], ["C", "1a", 0.0606, 0.6185, 0.2273], ["C", "1a", 0.0775, 0.187, 0.7977], ["C", "1a", 0.1656, 0.3571, 0.849], ["C", "1a", 0.1355, 0.5169, 0.5068], ["C", "1a", 0.1975, 0.6972, 0.5326], ["C", "1a", 0.2975, 0.4568, 0.448], ["C", "1a", 0.4164, 0.8136, 0.4998], ["C", "1a", 0.5156, 0.572, 0.4142], ["C", "1a", 0.5753, 0.7516, 0.4408], ["C", "1a", 0.6157, 0.4683, 0.1093], ["C", "1a", 0.6538, 0.5484, 0.7115], ["C", "1a", 0.7199, 0.2511, 0.6916], ["C", "1a", 0.7678, 0.9148, 0.1548], ["C", "1a", 0.803, 0.4227, 0.7423], ["C", "1a", 0.8196, 0.8575, 0.049], ["C", "1a", 0.8339, 0.6405, 0.1517], ["C", "1a", 0.8548, 0.1326, 0.7186], ["C", "1a", 1.0276, 0.474, 0.8212], ["H", "1a", -0.0309, 0.4235, 0.533], ["H", "1a", 0.0939, 0.6068, 0.8607], ["H", "1a", 0.0796, 0.7483, 0.5799], ["H", "1a", 0.163, 0.5384, 0.1901], ["H", "1a", 0.1942, 0.0049, 0.2345], ["H", "1a", 0.2019, 0.0546, 0.0465], ["H", "1a", 0.2091, 0.7454, 0.2581], ["H", "1a", 0.343, 0.3964, 0.9085], ["H", "1a", 0.4623, 0.9539, 0.5197], ["H", "1a", 0.449, 0.4936, 0.0607], ["H", "1a", 0.4371, 0.4803, 0.6894], ["H", "1a", 0.5344, 0.4007, 0.1719], ["H", "1a", 0.6366, 0.5208, 0.3685], ["H", "1a", 0.6861, 0.6542, 0.7729], ["H", "1a", 0.5425, 0.2093, 0.6315], ["H", "1a", 0.5941, 0.9643, 0.1496], ["H", "1a", 0.746, 0.843, 0.416], ["H", "1a", 0.6244, 0.7974, -0.0027], ["H", "1a", 0.6983, 0.3835, 0.0649], ["H", "1a", 0.723, 0.6097, 0.645], ["H", "1a", 0.787, -0.0008, 0.6801], ["H", "1a", 0.7821, 0.1719, 0.3154], ["H", "1a", 0.9085, 0.1038, 0.9868], ["H", "1a", 0.9805, 0.5536, 0.2906], ["O", "1a", 0.0228, 0.917, 0.9026], ["O", "1a", 0.0669, 0.2282, 0.2109], ["O", "1a", 0.0988, 0.1361, 0.4938], ["O", "1a", 0.2299, 0.9106, 0.7547], ["O", "1a", 0.4807, 0.1228, 0.9092], ["O", "1a", 0.4741, 0.2017, 0.391], ["O", "1a", 0.7059, 0.7552, 0.1991], ["O", "1a", 0.9504, 0.7303, 0.0718], ["S", "1a", 0.2335, 0.0336, 0.839], ["S", "1a", 0.2296, 0.2295, 0.4166]], "relaxed_in": "r²SCAN+rVV10", "starting_structure": "a measured one from the Crystallography Open Database"}, "ground_state": {"method": "r²SCAN+rVV10", "program": "dft", "energy_above_hull_meV_per_atom": 245, "band_gap_eV": 4.0, "magnetic_order": "none"}, "notes_on_the_results": {"notes": ["Spin–orbit coupling doesn't change the gap in r²SCAN on this structure, and so is taken not to change HSE06's.", "The remaining notes are on the crystal's structure and ground state.", "Its volume ends 8% smaller than in the measured structure from which it began. The calculation leaves out thermal and zero-point expansion."]}, "run_times": {"this_property": ["HSE06 single point with band energies (55 atoms, 16 k-points, bands at 5 k-points): 47 s on 32 vCPUs (Intel Xeon).", "r²SCAN single point, 2 runs (55 atoms): 20 s (24 k-points) and 26 s (84 k-points) on 16 vCPUs.", "r²SCAN single point with band energies, 2 runs (55 atoms, 24 k-points): 23 s (bands at 82 k-points) and 31 s (bands at 60 k-points) on 16 vCPUs (AMD EPYC).", "r²SCAN+SOC single point with band energies (55 atoms, 24 k-points, with a search for the band edges over many further k-points): 81 s on 16 vCPUs (AMD EPYC).", "Together these used 73 vCPU-minutes.", "Of these, the runs added for a study of the band edges with spin–orbit coupling (methods run: r²SCAN, r²SCAN+SOC) used 48 vCPU-minutes.", "A calculation may also rest on runs that weren't added for it."]}}